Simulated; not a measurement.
{"formula": "KNH2SeO3", "space_group": "P2_1/c", "property": "refractive index and optical absorption", "method": {"name": "r²SCAN+rVV10 by independent particles, moved to HSE06's gap, without excitons, local fields, phonons or spin–orbit coupling", "program": "dft", "known_error": "In our tests on 54 crystals with direct gaps over 1.2 eV, it missed the refractive index measured below the gap by 3% on average, while Abbe numbers were about a quarter too high, and absorption near the edge was often only half the measured."}, "notes": ["Local fields would lower the index and the absorption most for light polarised perpendicular to its layers. In our tests on four layered semiconductors, that index less the one within the layers was 0.2 to 0.6 too high, so a large birefringence may be half the real one, and a small one many times too small or of the wrong sign.", "The remaining notes are on the crystal's structure and ground state.", "The gap in r²SCAN+rVV10 is typically 20 to 30% too narrow, by our tests."], "structure": {"cell": {"a": 7.827, "b": 7.229, "c": 7.454, "beta": 97.47}, "sites": [["K", "4e", 0.1522, 0.1283, 0.3897], ["N", "4e", 0.4342, 0.733, 0.9054], ["H", "4e", 0.4094, 0.6543, 0.7899], ["H", "4e", 0.4616, 0.1827, 0.1056], ["Se", "4e", 0.2532, 0.6133, 0.4076], ["O", "4e", 0.0857, 0.7479, 0.3998], ["O", "4e", 0.2346, 0.0361, 0.7419], ["O", "4e", 0.2958, -0.0018, 0.1007]], "relaxed_in": "r²SCAN+rVV10", "starting_structure": "a measured one from the Crystallography Open Database"}, "values": {"refractive_index_at_long_wavelengths": 1.63, "electronic_permittivity": 2.66, "refractive_index_at_589_nm": 1.65, "refractive_index_at_589_nm_by_polarisation": {"at 39° from c": 1.62, "at 46° from a": 1.66, "along b": 1.66}, "birefringence_at_long_wavelengths": 0.047, "birefringence_at_589_nm": 0.049, "abbe_number": 56, "onset_of_direct_absorption_at_1_per_μm_eV": 6.33, "onset_above_band_gap_eV": 0.41, "onset_of_direct_absorption_at_10_per_μm_eV": 6.99, "direct_absorption_at_589_nm_per_μm": 0, "efficiency_of_an_ideal_solar_cell_0.5_μm_thick_by_direct_absorption_percent": 0.0}, "ground_state": {"method": "r²SCAN+rVV10", "program": "dft", "energy_above_hull_meV_per_atom": 237, "magnetic_order": "none"}, "notes_on_the_results": {"notes": ["Every transition is moved up by 1.31 eV, which makes the least direct gap 5.97 eV, as in HSE06. The band gap in HSE06 is 5.92 eV, and without phonons nothing is absorbed between the two.", "The transition across r²SCAN+rVV10's least direct gap, at Γ, is weak: its Kane energy 2|p|²/m is 0.05 eV, as a mean over polarisations. The first transition at that point whose mean Kane energy is 1 eV or more lies 0.80 eV higher.", "Direct absorption that is under 1 per μm, but can still matter in a thick piece, begins at the least direct gap of 5.97 eV.", "Some polarisation reaches 1 per μm at 6.06 eV, and at 6.75 eV all of them do, a spread of 0.69 eV. The first polarisation lies nearly perpendicular to the bc plane and the last at 6° from c, 87° apart.", "Up to 13 eV, the mean ε₂, smoothed by 0.1 eV, has peaks of 2.1 at 8.2 eV, 3.1 at 9.9 eV and 2.8 at 11.4 eV.", "The onsets share the error of HSE06's gap. In our tests on crystals other than halides to which it gave 4 to 6 eV, HSE06 missed 14 measured band gaps by 0.4 eV on average, nearly always too narrow, and 28 edges of absorption by as much, either way.", "The remaining notes are on the crystal's structure and ground state.", "Its volume ends 5% smaller than in the measured structure from which it began. The calculation leaves out thermal and zero-point expansion."]}, "run_times": {"this_property": ["HSE06 single point with band energies (32 atoms, 18 k-points, bands at 9 k-points): 35 s on 16 vCPUs (AMD EPYC).", "r²SCAN+rVV10 single point with independent-particle optics (32 atoms, 40 k-points, 192 bands, k·p interpolation between the k-points): 29 s on 16 vCPUs (AMD EPYC).", "r²SCAN+rVV10 single point with independent-particle optics (32 atoms, 40 k-points, 1 k-point for the optics, 59 empty bands): 19 s on 16 vCPUs (AMD EPYC).", "Together these used 22 vCPU-minutes."]}}